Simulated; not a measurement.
{"formula": "Ti4NbCo5", "space_group": "P4/mmm", "property": "optical response and colour of a metal", "method": {"name": "r²SCAN", "program": "dft", "known_error": "In our tests on 21 metals, its reflectance near 633 nm missed the measured one by 4 percentage points in the median, but by 19 to 28 in copper, TiN and AuAl₂, and in an earlier test by 38 in VN."}, "notes": ["The spectrum is that of independent particles, without local fields or spin–orbit coupling. The free electrons' damping isn't calculated, but taken as 0.1 eV. The transitions between bands are smeared by 0.1 eV, and their lifetimes, which would smooth peaks and dips, are left out.", "A reflectance is a flat surface's at normal incidence, and the colour is that of its mirror reflection in daylight. They and ε are means over polarisations. The film is free-standing and has that mean ε, and the sunlight is AM1.5G. The sphere is far smaller than the wavelength, and a value for a range is a mean over photon energy.", "These are the figures of the magnetic order that is given, and can change much with that order. The plasma energy and colour can be far off if the moments are false.", "The lowest plasmon is taken as the first energy at which ε₁ rises through zero with an ε₂ under 2, or under 5 if that zero is sharp. The strongest peak of energy loss can lie far higher. Over 8 eV ε₁ often grazes zero, so the plasmon can be many eV wide, and another zero could have counted. Its energy hasn't been tested against measurement.", "The remaining notes are on the crystal's structure and ground state.", "r²SCAN puts the magnetic metals Cr, Fe and Co too low in energy beside many of their compounds, so one that has been made can seem unstable, most of all where that element is among its competing phases.", "r²SCAN can give a metal moments that are too large, or that the real one lacks, and can choose the wrong order."], "values": {"unscreened_plasma_energy_of_free_electrons_eV": 3.84, "least_unscreened_plasma_energy_over_polarisations_eV": 2.9, "polarisation_of_plasmon_and_onset": "across c", "lowest_plasmon_eV": 15.99, "interband_onset_eV": null, "reflectance_percent": {"450 nm": 53, "550 nm": 49, "633 nm": 49, "650 nm": 49}, "permittivity_at_633_nm": {"ε1": 12, "ε2": 20}, "interband_ε2": {"0.5 eV": 44, "0.75 eV": 29, "1 eV": 17, "1.25 eV": 14, "1.5 eV": 17, "2 eV": 20, "3 eV": 28, "5 eV": 9.7}, "colour_CIELAB": {"L*": 75, "a*": 2, "b*": -4, "C*": 4}, "sunlight_absorbed_by_an_opaque_piece_percent": 47, "daylight_through_a_10_nm_film_percent": 21, "width_of_hyperbolic_range_eV": 0.0, "absorption_of_a_small_sphere_in_water_um2_per_um3": {"400 to 700 nm": 8.0, "700 to 1350 nm": 5.6}, "mean_interband_ε2_from_800_to_2500_nm": 22}, "structure": {"cell": {"a": 3.005, "c": 15.066}, "sites": [["Ti", "2g", 0, 0, 0.203], ["Ti", "2g", 0, 0, 0.401], ["Nb", "1a", 0, 0, 0], ["Co", "1d", 0.5, 0.5, 0.5], ["Co", "2h", 0.5, 0.5, 0.1074], ["Co", "2h", 0.5, 0.5, 0.3026]], "relaxed_in": "r²SCAN", "starting_structure": "a calculated one from the Alexandria database"}, "ground_state": {"method": "r²SCAN", "program": "dft", "energy_above_hull_meV_per_atom": 3, "magnetic_order": "ferromagnetic"}, "notes_on_the_results": {"notes": ["The free electrons' plasma energy is 3.84 eV (4.2 across c and 2.9 along c). The plasmon is given for light polarised across c, where the crystal conducts best. That polarisation's ε₁ first rises through zero at 1.09 eV, but with an ε₂ of 16 that is too damped to count as a plasmon. The lowest zero that is sharp, or has little loss, is the plasmon at 15.99 eV.", "Up to 8 eV, the mean ε₂ of the transitions between bands has a local peak of 28 at 3.0 eV. For light polarised across c, the ε₂ of the transitions between bands is already over 1 at 0.3 eV, the lowest energy that is looked at, so no onset is given. A clear window, in which it stays under 1 just above the plasmon, is looked for only where the plasmon lies under 5 eV.", "Between 0.5 and 5 eV, a small sphere of it in water absorbs with its most prominent peak at 1.12 eV, where its cross-section for each volume is 6.9 μm² per μm³ and ε is 1.6 + 15i for the polarisation that absorbs most. By 5 eV that cross-section has risen further, to 54. The sphere's plasmon needs ε₁ near −3.5 and a small ε₂."]}, "run_times": {"this_property": ["r²SCAN single point with independent-particle optics (10 atoms, 768 k-points, 192-point k-mesh for the optics, 172 bands, k·p interpolation between the k-points, spin-polarised): 65 s on 16 vCPUs (AMD EPYC)."]}}